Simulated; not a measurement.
{"property": "capture of carriers at a defect's level", "host": "β-Ga₂O₃", "formula": "Ga2O3", "space_group": "C2/m", "defect": "Li on a site of Ga next to N on a site of O", "symbol": "Li_Ga–N_O", "level": "(+1/0)", "lies_on": "site 1 of Ga's 2 kinds (4 O at a mean 1.84 Å in the crystal) and site 1 of O's 3 kinds (3 Ga at a mean 1.91 Å in the crystal)", "method": "Every value is calculated by DFT, and not measured, in our plane-wave PAW DFT code. Each is under its method's name: the screened hybrid HSE06; DD-r²SCAN, which is r²SCAN with a share of 1/ε∞ = 0.265 of unscreened exact exchange; the middle-range hybrid HISS; or plain r²SCAN, whose gap is too narrow. The cell has 170 sites, on r²SCAN's lattice, with one mean-value k-point and smooth cutoffs centred on 510 eV (HSE06 and HISS) and 540 eV (DD-r²SCAN and r²SCAN). Each charge's start came from a search of many sites, shapes and spins in r²SCAN and HSE06, on an earlier build. HSE06 relaxed those starts. To find two states that a downhill path joins, one charge's structure is then given the other charge and relaxed. Each method relaxed both states at those spins, and followed each along the line through the minima, with closed shells kept unpolarised. Lower electronic states were searched for at both minima's structures, and not at the other points. The points take a looser SCF tolerance than the default, which moved a test's energy by under 0.2 meV. Where the carrier leaves its orbital on the defect, the difference of the two curves is extended as a straight line. Levels have Kumagai and Oba's correction (Phys. Rev. B 89, 195205), and count from that method's own band edges. The ions beyond the cell are added, as a second vibration that a point charge displaces, to the relaxation energies, Huang–Rhys factors, light, barriers and cross-sections. Cross-sections follow Alkauskas, Yan and Van de Walle (Phys. Rev. B 90, 075202), on each method's anharmonic curves. All take HSE06's electron–phonon coupling with the bands within 26 meV of the edge, uncorrected for the cell's charge, and a point charge's Sommerfeld factor at HSE06's harmonic mean mass. That analysis is by our own code. There is no spin–orbit coupling, dispersion term, vibrational entropy or narrowing of the gap by vibrations.", "lab_check": {"result": "This kind missed most of the marks that were set before it was compared with measurements. Only its levels passed. The figures are HSE06's, mostly for Si, Ge and GaN, and no gate oxide or silicon nitride was checked.", "levels": "Passed in HSE06 and DD-r²SCAN, and missed in the other two. 55 of 57 were found, and missed by 0.13 eV on average (10% of the gap), and by up to 0.67. DD-r²SCAN's missed by 0.13, HISS's by 0.18 and r²SCAN's by 0.28. Differences within a host missed by 0.14 eV, which is 90% of their mean size, though those over 0.2 eV had the right sign in 93% of pairs. The only three in oxides (Ga₂O₃ and ZnO) were all about 0.4 eV too shallow (34 to 71% of their depth). HSE06's gaps of GaN and AlN are 8% too narrow, and the other hybrids' 5 to 16% too wide. Oxides' gaps may be further off.", "relaxation_energies": "Missed. 20 were too large by 0.17 eV on average (53% of the measured mean), as an offset and not a factor, and the other hybrids' were larger still. In GaN about 0.07 eV of that comes from how the measured ones are defined. Changes within a host were good to 28%, and those over 0.1 eV had the right sign in 96% of pairs. Ten phonon energies were 37% too low, largely as they leave out the ions beyond the cell.", "light": "Missed. All 16 energies were too low, by 0.45 eV on average (17%; DD-r²SCAN's missed by 12% and HISS's by 11%) and by up to 1.3 in ZnO, though changes over 0.2 eV within a host all had the right sign. Ten widths in GaN were within 11% on average, but their order was unreliable.", "cross_sections": "Missed badly. 30 of 44 got a value. The 16 that release under three times their relaxation energy were off by a median factor of 10, and by up to 10⁵. The other 14 were off by a median factor of about 6,000, and by up to 10¹⁰ or more, nearly all too low, as were all 7 at attractive centres.", "barriers": "Missed. The cross-sections' own had a value for only 11, which missed by 0.02 eV on average, or as much as their size. Of the 16 classical barriers on the curves, 8 were under 0.1 eV, and the rest were 0.12 to 2.3 eV. So a high barrier or a small cross-section here doesn't show that the real capture is slow."}, "known_error": "A random sample, of 69 levels of 25 defects, was repeated in HSE06 in a cell about twice as large, at one k-point. In gaps over 2 eV the levels moved by 0.3% of the gap on average, the relaxation energies by 1.5% of their mean and the barriers by 5% of theirs. In narrower gaps those were 1.3%, 7% and 27%, the last mostly in a few cases. Cross-sections typically moved under twofold, but at worst by over 10⁵ (in Ge). By the later, fuller set of those repeats, about one in nine distances between the minima, and one in seven Huang–Rhys factors, moved by 10% or more. Searching 26 crossings in all coordinates changed their barriers by about 20% of their mean, and lowered 5 by over 0.1 eV. In a small cell, VASP's HSE06 repeated 172 sums of the two relaxation energies to 0.3% of their mean in the wider gaps, and to 0.5% in the narrower. In one more it ended in another electronic state, and was 55% higher. A barrier that rests on an extended curve is rough. Searching 61 defects again, with three times the random moves, found a lower state at 7 of their 183 stable charges (4%).", "definitions": "Q is the mass-weighted distance along the straight line from the higher charge's minimum (x = 0) to the lower's (x = 1). A charge's relaxation energy is its energy at the other's structure above its own minimum. Its phonon energy is from the cell's curvature along Q about that minimum, and its Huang–Rhys factor counts the phonons in its relaxation. A barrier on the curves is the least classical energy at which the two states meet, with the carrier at its band's edge. Tunnelling or a crossing off the line can make a real activation energy far lower, and a repulsive centre's field adds to it. Marcus's is (released − λ)²/4λ, for the mean relaxation energy λ, where the two are within twofold. A capture is inverted if it releases more than the final charge's relaxation energy. Light's energies are vertical ones, between the level and that band's edge. They're given where they lie in the gap and both charges keep the carrier on the defect, and don't show that it glows. A width is at half height, for a Gaussian. It takes one vibration along the line for all those in the cell, and so is narrower than they would give wherever soft and stiff ones both take part. A cross-section is for direct capture by many phonons alone, into one final structure, and is the coefficient over √(3kT/m), with the density-of-states mass. It leaves out capture through excited or hydrogen-like states, other vibrations, Auger capture and light, so a real one can be far larger. The carrier is taken to be in its band, though many oxides trap holes by themselves. A host's atom between the sites, with an empty site beside it, has sometimes just swung aside by about 1 Å, with its bonds whole. A small v is a vacancy.", "notes_with_values_in_HSE06_unless_they_name_another_method": ["In this host HSE06 traps a hole with no defect, about 0.24 eV from its band's edge. So a defect binds one only by as much as its level is deeper than that.", "Some of these results are doubtful; see the notes after them."], "band_gap_eV": {"HSE06": 4.21, "DD-r²SCAN": 5.54, "HISS": 5.39, "r²SCAN": 3.02}, "level_above_valence_band_eV": {"HSE06": 2.66, "DD-r²SCAN": 3.44, "HISS": 3.33, "r²SCAN": 1.78}, "distance_between_the_minima_u½Å": {"HSE06": 3.31, "DD-r²SCAN": 3.18, "HISS": 3.17, "r²SCAN": 3.39}, "longest_move_of_an_atom_Å": {"HSE06": 0.75, "DD-r²SCAN": 0.71, "HISS": 0.7, "r²SCAN": 0.78}, "part_of_each_relaxation_energy_from_ions_beyond_the_cell_eV": 0.3, "states": [{"charge": 1, "net_spin_μB": 2, "structure_in_HSE06": "One Li lies between the sites, with 3 O at 1.76 to 1.92 Å and 1 N at 2.36 Å. One N lies 0.91 Å from a 3-fold site of O, with 1 O at 1.26 Å, 1 Ga at 2.21 Å and 1 Li at 2.36 Å. A 4-fold site of Ga is empty, 1.08 Å from the Li and 1.31 Å from the N. Those two atoms are 2.36 Å apart. Of the host's other atoms, these have drawn apart: Ga–O from 1.94 to 2.86 Å.", "relaxation_energy_eV": {"HSE06": 1.7, "DD-r²SCAN": 1.8, "HISS": 1.84, "r²SCAN": 1.5}, "phonon_energy_meV": {"HSE06": 37, "DD-r²SCAN": 38, "HISS": 38, "r²SCAN": 36}, "Huang_Rhys_factor": {"HSE06": 42.0, "DD-r²SCAN": 43.0, "HISS": 44.0, "r²SCAN": 37.0}}, {"charge": 0, "net_spin_μB": 1, "structure_in_HSE06": "One Li lies 0.48 Å from a 4-fold site of Ga, with 3 O at 1.76 to 1.79 Å and 1 N at 1.94 Å. One N lies 0.76 Å from a 3-fold site of O, with 1 O at 1.38 Å, 1 Ga at 1.94 Å and 1 Li at 1.94 Å. Those two atoms are 1.94 Å apart. Of the host's other atoms, these have drawn apart: Ga–O from 1.94 to 2.83 Å.", "relaxation_is_a_rough_one_from_an_extended_curve_in": "r²SCAN", "relaxation_energy_eV": {"HSE06": 1.79, "DD-r²SCAN": 1.91, "HISS": 1.95, "r²SCAN": 1.65}, "phonon_energy_meV": {"HSE06": 39, "DD-r²SCAN": 41, "HISS": 42, "r²SCAN": 37}, "Huang_Rhys_factor": {"HSE06": 42.0, "DD-r²SCAN": 43.0, "HISS": 43.0, "r²SCAN": 40.0}}], "electron_capture": {"reaction": "Li_Ga–N_O(+1) + e⁻ → Li_Ga–N_O(0)", "centre": "attractive", "energy_released_eV": {"HSE06": 1.54, "DD-r²SCAN": 2.1, "HISS": 2.06, "r²SCAN": 1.24}, "barrier_rests_on_an_extended_curve_in": "DD-r²SCAN and HISS", "barrier_on_the_curves_eV": {"HSE06": 0.01, "DD-r²SCAN": 0.01, "HISS": 0.0, "r²SCAN": 0.03}, "Marcus's_barrier_eV": {"HSE06": 0.01, "DD-r²SCAN": 0.01, "HISS": 0.0, "r²SCAN": 0.02}, "emitted_light_eV": {"DD-r²SCAN": 0.19, "HISS": 0.11}, "absorbed_light_that_frees_the_carrier_eV": {"HSE06": 3.24, "DD-r²SCAN": 3.9, "HISS": 3.89, "r²SCAN": 2.74}, "doubts_on_the_cross_section": "An attractive centre often captures much faster through its hydrogen-like states.", "direct_multiphonon_cross_section_at_300_K_cm²": {"HSE06": 3.6e-15, "DD-r²SCAN": 4.1e-15, "HISS": 4.4e-15, "r²SCAN": 1.7e-15}, "its_range_among_the_hybrids_in_decades": 0.1, "in_HSE06": {"coupling_eV_per_u½Å": 0.0079, "coupling_taken_at": "Li_Ga–N_O(0)", "Sommerfeld_factor_at_300_K": 7.7, "coefficient_at_300_K_cm³_per_s": 8.1e-08, "cross_section_cm²": {"150 K": 7.7e-15, "450 K": 2.2e-15}, "its_activation_energy_near_300_K_eV": -0.03}}, "hole_capture": {"reaction": "Li_Ga–N_O(0) + h⁺ → Li_Ga–N_O(+1)", "centre": "neutral", "energy_released_eV": {"HSE06": 2.66, "DD-r²SCAN": 3.44, "HISS": 3.33, "r²SCAN": 1.78}, "barrier_rests_on_an_extended_curve_in": "DD-r²SCAN, HISS and r²SCAN", "barrier_on_the_curves_eV": {"r²SCAN": 0.03}, "Marcus's_barrier_eV": {"HSE06": 0.12, "DD-r²SCAN": 0.34, "HISS": 0.27, "r²SCAN": 0.01}, "emitted_light_eV": {"HSE06": 0.97, "DD-r²SCAN": 1.64, "HISS": 1.5, "r²SCAN": 0.29}, "its_width_at_0_K_eV": {"HSE06": 0.57, "DD-r²SCAN": 0.61, "HISS": 0.63}, "absorbed_light_that_frees_the_carrier_eV": {"DD-r²SCAN": 5.35, "HISS": 5.28}, "doubts_on_the_cross_section": "With the coupling at Li_Ga–N_O(0) instead, HSE06 gives 9.5e-19 cm².", "direct_multiphonon_cross_section_at_300_K_cm²": {"HSE06": 1.5e-17, "DD-r²SCAN": 7.5e-21, "HISS": 1.1e-19, "r²SCAN": 1.9e-15}, "its_range_among_the_hybrids_in_decades": 3.3, "in_HSE06": {"coupling_eV_per_u½Å": 0.0083, "coupling_taken_at": "Li_Ga–N_O(+1)", "Sommerfeld_factor_at_300_K": 1.0, "coefficient_at_300_K_cm³_per_s": 8.8e-11, "cross_section_cm²": {"150 K": 8.4e-18, "450 K": 2.9e-17}, "its_activation_energy_near_300_K_eV": 0.04}}, "agreement_between_methods": {"the_level_lies": {"in the gap's upper half": "HSE06, DD-r²SCAN, HISS and r²SCAN"}, "the_lower_barrier_on_the_curves_is": {"the electron's": "HSE06, DD-r²SCAN and HISS", "neither, within 0.05 eV or both too high": "r²SCAN"}, "the_electron's_capture_is": {"not inverted": "HSE06 and r²SCAN", "inverted": "DD-r²SCAN and HISS"}, "the_hole's_capture_is": {"inverted": "HSE06, DD-r²SCAN, HISS and r²SCAN"}, "range_of_λ_among_the_hybrids_as_percent_of_its_mean": 8}, "atoms_in_HSE06": {"orbital_that_takes_the_carrier": "By Löwdin's projections at x = 0.43 and one k-point, which can make like atoms differ, it has 58% on N1 (mostly p), 17% on O1 (mostly p) and 6% on Ga1 (mostly s), and 1% on the half of the atoms that is furthest from the defect.", "bonds_and_near_distances_that_change_most_Å_from_+1_to_0": ["O4–Li1 2.338 → 3.005", "Li1–N1 2.362 → 1.942", "Ga1–N1 2.209 → 1.944", "Li1–O1 1.923 → 1.785", "N1–O1 1.258 → 1.378", "Ga2–O1 1.995 → 1.894"], "columns": "atom | place at x = 0, in Å from the defect's middle | move to x = 1, in Å | moments at x = 0 and 1, in μB | Bader charges likewise", "nearest_atoms": ["Li1 | -0.22 0.34 -1.07 | 0.35 0.09 0.66 | 0.02 0.01 | 0.89 0.88", "N1 | 0.18 -0.47 1.12 | -0.01 0.04 0.22 | 1.25 0.68 | -0.02 -0.51", "O1 | -0.37 -1.11 0.19 | -0.02 -0.02 0.10 | 0.44 0.18 | -0.76 -0.87", "O2 | -1.05 1.69 -0.30 | 0.01 0.06 -0.11 | 0.02 0.00 | -1.37 -1.38", "O3 | 1.50 0.13 -1.52 | 0.01 0.01 0.01 | 0.00 0.00 | -1.37 -1.37", "Ga1 | 0.11 -1.54 3.04 | 0.04 -0.01 -0.12 | 0.07 0.02 | 2.02 1.98", "O4 | -0.39 1.59 -3.04 | 0.03 0.05 -0.08 | 0.00 0.00 | -1.35 -1.34", "Ga2 | 0.28 -2.99 0.06 | -0.06 0.09 0.02 | 0.04 0.01 | 1.99 1.98"]}, "curves_in_HSE06": {"columns": "x | Q in u½Å | the cell's energy in eV above its own minimum, of Li_Ga–N_O(+1) | of Li_Ga–N_O(0). Brackets mark a point that the curve leaves out, as one charge's electrons are changing their state there or before it, and a dash one that wasn't obtained.", "points": ["-1.02 | -3.39 | 2.638 | –", "-0.78 | -2.60 | 1.430 | –", "-0.54 | -1.79 | 0.630 | –", "-0.29 | -0.96 | 0.167 | (2.084)", "0.00 | 0.00 | 0.000 | 1.490", "0.14 | 0.47 | 0.035 | 1.121", "0.29 | 0.95 | 0.133 | 0.803", "0.43 | 1.42 | 0.286 | 0.535", "0.57 | 1.89 | 0.490 | 0.315", "0.71 | 2.37 | 0.743 | 0.147", "0.86 | 2.84 | 1.046 | 0.039", "1.00 | 3.31 | 1.402 | 0.000", "1.28 | 4.23 | 2.220 | 0.163", "1.52 | 5.04 | (3.002) | 0.619", "1.77 | 5.87 | – | 1.407", "2.03 | 6.74 | – | 2.596"]}, "repeats": {"HSE06_in_80_sites_at_one_k_point": {"level_above_valence_band_eV": 2.79, "distance_u½Å": 3.31, "relaxation_energies_eV": [1.72, 1.78], "barriers_eV": {"electron": 0.02, "hole": 0.29}, "sum_of_that_cell's_own_two_relaxation_energies_at_those_structures_eV": {"HSE06 in our DFT code": 2.736, "HSE06 in VASP 6.6.1, at 600 eV": 2.73}}}, "host_crystal": {"primitive_cell_Å": ["0.0000 3.0398 0.0000", "-1.3888 0.0000 5.6410", "6.1283 -1.5199 0.0022"], "supercell_matrix": [[-2, -2, -1], [-4, 1, 0], [1, -1, -2]], "nearest_image_Å": 12.6, "means_over_directions_in_r²SCAN": {"optical_permittivity": 3.78, "static_permittivity": 11.0, "mean_longitudinal_optical_phonon_meV": 80}, "masses_of_one_band_and_valley_in_HSE06": {"electron": {"density_of_states": 0.27, "harmonic_mean": 0.27}, "hole": {"density_of_states": 3.7, "harmonic_mean": 3.6}}}, "notes_on_the_results": {"notes_with_values_in_HSE06_unless_they_name_another_method": ["In Li_Ga–N_O(+1), Li has left its site.", "This Li_Ga–N_O(0) lies 0.39 eV above the lowest that was found at that charge, which lies on site 1 of O's 3 kinds (3 Ga at a mean 1.91 Å in the crystal) and site 2 of Ga's 2 kinds (6 O at a mean 2.00 Å in the crystal). The level between the two charges' lowest states, which needs a change of site, is at 2.28 eV from the valence band's edge.", "In HSE06, DD-r²SCAN, HISS and r²SCAN an atom moves by over 0.6 Å, so one straight vibration describes the change only roughly."]}, "run_times": ["HSE06 relaxation and search for lower electronic states in our DFT code, 4 runs (170 atoms): 23 to 42 s each on one H100.", "HSE06 in our DFT code: both charges' relaxations, the points of both curves, and the searches for lower electronic states, 2 runs (80 to 170 atoms): 118 to 292 s each on one H100.", "HSE06 relaxation of the perfect supercell, and band edges in the primitive cell, in our DFT code, 2 runs (80 to 170 atoms): 13 to 19 s each on one H200.", "HSE06 electron–phonon couplings with the band edges in our DFT code (170 atoms): 209 s on one H100.", "DD-r²SCAN in our DFT code: both charges' relaxations, the points of both curves, and the searches for lower electronic states (170 atoms): 319 s on one H100.", "DD-r²SCAN relaxation of the perfect supercell, and band edges in the primitive cell, in our DFT code (170 atoms): 17 s on one H200.", "HISS in our DFT code: both charges' relaxations, the points of both curves, and the searches for lower electronic states (170 atoms): 387 s on one H100.", "HISS relaxation of the perfect supercell, and band edges in the primitive cell, in our DFT code (170 atoms): 51 s on one H200.", "r²SCAN in our DFT code: both charges' relaxations, the points of both curves, and the searches for lower electronic states (170 atoms): 1,339 s on 32 vCPUs (Intel Xeon 6975P-C).", "r²SCAN relaxation of the perfect supercell, and band edges in the primitive cell, in our DFT code (170 atoms): 20 s on 32 vCPUs (AMD EPYC)."]}